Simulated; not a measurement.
{"formula": "LaBiO2Te", "space_group": "I4mm", "property": "electronic permittivity and Born charges", "method": {"name": "HSE06 perturbation theory, with the ions held, on the structure from r²SCAN", "program": "dft", "known_error": "In our tests of HSE06 on 19 crystals without moments, the electronic permittivity was typically 2% from the measured one, and at worst 35% too low."}, "notes": ["The indices and the reflectance, at normal incidence, hold well below the gap and above the vibrations, and the polarisability is by Clausius and Mossotti's relation. A single permittivity is a mean over directions, and the single index and the reflectance follow from the mean electronic permittivity. The principal indices are listed lowest first, and the birefringence is their spread.", "Tensors have x along a and y in the plane of a and b, and a Born tensor is that of the atom at its site's listed position, with a row for each direction of the field.", "The structure's stability wasn't tested in HSE06.", "The values leave out spin–orbit coupling.", "The remaining notes are on the crystal's structure and ground state.", "Without spin–orbit coupling, the gap in r²SCAN of a compound of Pb, Bi or Po can be far wider than the real one, as it is in PbTe and Bi₂Te₃.", "With spin–orbit coupling a gap in r²SCAN is usually too narrow, so it needn't be nearer the real one than the gap without."], "caution": "Some of these results are doubtful; see the notes after them.", "values": {"electronic_permittivity": 8.6, "refractive_index": 2.93, "principal_refractive_indices": [2.685, 3.049, 3.049], "birefringence": 0.364, "reflectance_below_the_gap": 0.241, "electronic_polarisability_Å3_per_formula_unit": 18.3, "electronic_permittivity_tensor": [[9.3, 0, 0], [0, 9.3, 0], [0, 0, 7.21]], "born_charges_e": [{"site": "La", "mean": 4.6, "tensor": [[4.32, 0, 0], [0, 4.32, 0], [0, 0, 5.14]]}, {"site": "Bi", "mean": 5.57, "tensor": [[6.28, 0, 0], [0, 6.28, 0], [0, 0, 4.13]]}, {"site": "O", "mean": -3.57, "tensor": [[-3.0, 0, 0], [0, -4.34, 0], [0, 0, -3.39]]}, {"site": "Te", "mean": -3.01, "tensor": [[-3.27, 0, 0], [0, -3.27, 0], [0, 0, -2.5]]}]}, "structure": {"cell": {"a": 4.068, "c": 12.886}, "sites": [["La", "2a", 0, 0, 0], ["Bi", "2a", 0, 0, 0.3128], ["O", "4b", 0, 0.5, 0.4005], ["Te", "2a", 0, 0, 0.6516]], "relaxed_in": "r²SCAN", "starting_structure": "a calculated one from the Open Quantum Materials Database"}, "ground_state": {"method": "r²SCAN", "program": "dft", "energy_above_hull_meV_per_atom": 51, "magnetic_order": "none"}, "notes_on_the_results": {"notes": ["Where the gap without exact exchange is narrow or closed, as it is here, HSE06's electronic permittivity can be far off. In our test on PbS, as HSE06 relaxed it, it was 24% too low."]}, "run_times": {"this_property": ["HSE06 single point (5 atoms, 72 k-points): 24 s on 16 vCPUs (Intel Xeon).", "HSE06 DFPT permittivity and Born charges with their ground state (5 atoms, 72 k-points, 600-point non-uniform k-mesh for the field's response in a reduced basis, 18-point k-mesh for the exact exchange in that response): 7.1 min on 32 vCPUs (Intel Xeon).", "Together these used 3.9 vCPU-hours."]}}